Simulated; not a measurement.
{"formula": "NaLiHfO3", "space_group": "C2/c", "property": "band gap", "method": {"name": "HSE06, without phonons or spin–orbit coupling, but for the values that name the coupling", "program": "dft"}, "notes": ["The change that spin–orbit coupling makes to the gap is from HSE06 made self-consistent with it.", "Coordinates of k are in the reciprocal axes of the conventional cell."], "structure": {"cell": {"a": 5.786, "b": 9.263, "c": 5.565, "beta": 116.14}, "sites": [["Na", "4e", 0, 0.2416, 0.25], ["Li", "4e", 0, 0.9244, 0.25], ["Hf", "4e", 0, 0.5892, 0.25], ["O", "4c", 0.25, 0.25, 0], ["O", "8f", 0.2182, 0.4368, 0.5348]], "relaxed_in": "r²SCAN", "starting_structure": "a calculated one, made by putting other elements into a structure from the Materials Project or the Crystallography Open Database and relaxing it with the learned potential PET-OMat"}, "values": {"band_gap_eV": 6.16, "gap_type": "indirect", "valence_top_at": "Γ", "conduction_bottom_at": "zone-boundary point k = (0, 1, 0)", "least_direct_gap_eV": 6.26, "least_direct_gap_at": "zone-boundary point k = (0, 1, 0)", "band_gap_with_spin_orbit_eV": 6.13, "least_direct_gap_with_spin_orbit_eV": 6.26}, "ground_state": {"method": "r²SCAN", "program": "dft", "energy_above_hull_meV_per_atom": 22, "band_gap_eV": 5.06, "band_gap_with_spin_orbit_eV": 5.03, "magnetic_order": "none"}, "notes_on_the_results": {"on_the_method": {"known_error": "In our tests on 19 crystals other than halides to which it gave over 6 eV, HSE06 missed the measured gap, mostly an edge of absorption, by 0.65 eV on average, and was usually too narrow."}}, "run_times": {"this_property": ["HSE06 single point with band energies, 2 runs (12 atoms): 6 s (3×3×3 k-mesh, bands at 1 k-point) and 26 s (36 k-points, bands at 4 k-points) on 16 vCPUs (Intel Xeon).", "HSE06+SOC single point with band energies (12 atoms, 3×3×3 k-mesh, bands at 1 k-point): 39 s on 16 vCPUs (Intel Xeon).", "Together these used 19 vCPU-minutes."]}}